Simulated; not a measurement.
{"formula": "YPdZn2", "space_group": "Cmcm", "property": "optical response and colour of a metal", "method": {"name": "r²SCAN", "program": "dft", "known_error": "In our tests on 21 metals, its reflectance near 633 nm missed the measured one by 4 percentage points in the median, but by 19 to 28 in copper, TiN and AuAl₂, and in an earlier test by 38 in VN."}, "notes": ["The spectrum is that of independent particles, without local fields or spin–orbit coupling. The free electrons' damping isn't calculated, but taken as 0.1 eV. The transitions between bands are smeared by 0.1 eV, and their lifetimes, which would smooth peaks and dips, are left out.", "A reflectance is a flat surface's at normal incidence, and the colour is that of its mirror reflection in daylight. They and ε are means over polarisations. The film is free-standing and has that mean ε, and the sunlight is AM1.5G. The sphere is far smaller than the wavelength, and a value for a range is a mean over photon energy.", "The lowest plasmon is taken as the first energy at which ε₁ rises through zero with an ε₂ under 2, or under 5 if that zero is sharp. The strongest peak of energy loss can lie far higher."], "values": {"unscreened_plasma_energy_of_free_electrons_eV": 4.57, "least_unscreened_plasma_energy_over_polarisations_eV": 3.53, "polarisation_of_plasmon_and_onset": "along c", "lowest_plasmon_eV": 4.79, "interband_onset_eV": null, "width_of_clear_window_above_plasmon_eV": 0.0, "reflectance_percent": {"450 nm": 54, "550 nm": 57, "633 nm": 65, "650 nm": 66}, "permittivity_at_633_nm": {"ε1": -9.0, "ε2": 14}, "interband_ε2": {"0.5 eV": 80, "0.75 eV": 52, "1 eV": 42, "1.25 eV": 28, "1.5 eV": 20, "2 eV": 13, "3 eV": 10, "5 eV": 5.3}, "plasmonic_quality_−ε1/ε2_at_633_nm": 0.66, "colour_CIELAB": {"L*": 81, "a*": 4, "b*": 4, "C*": 6}, "sunlight_absorbed_by_an_opaque_piece_percent": 34, "daylight_through_a_10_nm_film_percent": 31, "width_of_hyperbolic_range_eV": 0.0, "absorption_of_a_small_sphere_in_water_um2_per_um3": {"400 to 700 nm": 22, "700 to 1350 nm": 4.4}, "mean_interband_ε2_from_800_to_2500_nm": 40}, "structure": {"cell": {"a": 4.322, "b": 9.621, "c": 6.982}, "sites": [["Y", "4c", 0, 0.0784, 0.25], ["Pd", "4c", 0, 0.7877, 0.25], ["Zn", "8f", 0, 0.3682, 0.0605]], "relaxed_in": "r²SCAN", "starting_structure": "a calculated one from the Alexandria database"}, "ground_state": {"method": "r²SCAN", "program": "dft", "energy_above_hull_meV_per_atom": 19, "magnetic_order": "none"}, "notes_on_the_results": {"notes": ["The free electrons' plasma energy is 4.57 eV (5.0 along a, 3.5 along b and 5.1 along c). The plasmon is given for light polarised along c, where the crystal conducts best. That polarisation's ε₁ first rises through zero at 2.49 eV, but with an ε₂ of 6.0 that is too damped to count as a plasmon. The lowest zero that is sharp, or has little loss, is the plasmon at 4.79 eV. By axis, the lowest plasmons are: none under 8 eV (a zero at 4.91 eV is too damped) along a, none under 8 eV (a zero at 2.20 eV is too damped) along b and 4.79 eV (a zero at 2.49 eV is too damped) along c.", "Up to 8 eV, the mean ε₂ of the transitions between bands has a local peak of 6.4 at 5.3 eV. For light polarised along c, the ε₂ of the transitions between bands is already over 1 at 0.3 eV, the lowest energy that is looked at, so no onset is given. It is over 1 at the plasmon, so no clear window, in which it would stay under 1, opens there.", "At 633 nm, by axis, ε is −13 + 15i along a, −6.3 + 18i along b and −7.8 + 8.2i along c. Depending on the polarisation, it reflects 70% along a, 60% along b and 65% along c, a contrast of 10 points.", "Between 0.5 and 5 eV, a small sphere of it in water absorbs with its most prominent peak at 4.68 eV, where its cross-section for each volume is 86 μm² per μm³ and ε is −1.2 + 4.4i for the polarisation that absorbs most. The sphere's plasmon needs ε₁ near −3.5 and a small ε₂.", "From 4.79 eV to 5.68 eV, ε₁ is negative for one polarisation and positive for another, and that is the widest of several such stretches. But to count as hyperbolic it has to be larger in size than ε₂ in both, and no such range is 0.05 eV wide. Within that stretch it comes nearest at 5.00 eV, where ε is 0.21 + 4.9i along a, −2.5 + 5.2i along b and 1.7 + 5.8i along c."]}, "run_times": {"this_property": ["r²SCAN single point with independent-particle optics (8 atoms, 480 k-points, 240-point k-mesh for the optics, 118 bands, k·p interpolation between the k-points): 81 s on 4 vCPUs (AMD EPYC)."]}}